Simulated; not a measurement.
{"formula": "Ca3Al2Ge3", "space_group": "Cmcm", "property": "optical response and colour of a metal", "method": {"name": "r²SCAN", "program": "dft", "known_error": "In our tests on 21 metals, its reflectance near 633 nm missed the measured one by 4 percentage points in the median, but by 19 to 28 in copper, TiN and AuAl₂, and in an earlier test by 38 in VN."}, "notes": ["The spectrum is that of independent particles, without local fields or spin–orbit coupling. The free electrons' damping isn't calculated, but taken as 0.1 eV. The transitions between bands are smeared by 0.1 eV, and their lifetimes, which would smooth peaks and dips, are left out.", "A reflectance is a flat surface's at normal incidence, and the colour is that of its mirror reflection in daylight. They and ε are means over polarisations. The film is free-standing and has that mean ε, and the sunlight is AM1.5G. The sphere is far smaller than the wavelength, and a value for a range is a mean over photon energy."], "caution": "Some of these results are doubtful; see the notes after them.", "structure": {"cell": {"a": 4.258, "b": 11.853, "c": 14.44}, "sites": [["Ca", "4c", 0, 0.1639, 0.25], ["Ca", "8f", 0, 0.4351, 0.1113], ["Al", "8f", 0, 0.261, 0.5906], ["Ge", "4c", 0, 0.8492, 0.25], ["Ge", "8f", 0, 0.127, 0.0507]], "relaxed_in": "r²SCAN", "starting_structure": "a calculated one from the Alexandria database"}, "values": {"unscreened_plasma_energy_of_free_electrons_eV": null, "polarisation_of_plasmon_and_onset": "none, as they are those of the mean ε", "lowest_plasmon_eV": null, "interband_onset_eV": null, "reflectance_percent": {"450 nm": 54, "550 nm": 49, "633 nm": 45, "650 nm": 45}, "permittivity_at_633_nm": {"ε1": 15, "ε2": 15}, "interband_ε2": {"0.5 eV": 29, "0.75 eV": 18, "1 eV": 21, "1.25 eV": 20, "1.5 eV": 15, "2 eV": 16, "3 eV": 21, "5 eV": 6.9}, "colour_CIELAB": {"L*": 76, "a*": -2, "b*": -5, "C*": 5}, "sunlight_absorbed_by_an_opaque_piece_percent": 52, "daylight_through_a_10_nm_film_percent": 21, "width_of_hyperbolic_range_eV": 0.0, "absorption_of_a_small_sphere_in_water_um2_per_um3": {"400 to 700 nm": 9.1, "700 to 1350 nm": 4.2}, "mean_interband_ε2_from_800_to_2500_nm": 19}, "ground_state": {"method": "r²SCAN", "program": "dft", "energy_above_hull_meV_per_atom": 53, "magnetic_order": "none"}, "notes_on_the_results": {"notes": ["In this method it is a semimetal, whose few free carriers depend on how the Fermi level is smeared. Their plasma energy comes out about 0.6 eV (0.7 along a, 0.5 along b and 0.6 along c), which is too rough to count as a value, and the plasmon gets none either.", "Up to 8 eV, the mean ε₂ of the transitions between bands has local peaks of 29 at 0.5 eV and 26 at 2.6 eV. It is already over 1 at 0.3 eV, the lowest energy that is looked at, so no onset is given.", "At 633 nm, depending on the polarisation, it reflects 42% along a, 45% along b and 48% along c, a contrast of 6 points.", "The absorption of a small sphere of it in water has no strong, clear peak between 0.5 and 5 eV, but rises to 75 μm² per μm³ by 5 eV. The sphere's plasmon needs ε₁ near −3.5 and a small ε₂.", "From 2.65 eV to 3.16 eV, ε₁ is negative for one polarisation and positive for another. But to count as hyperbolic it has to be larger in size than ε₂ in both, and no such range is 0.05 eV wide. Within that stretch it comes nearest at 2.92 eV, where ε is 6.9 + 24i along a, −3.2 + 20i along b and 2.3 + 19i along c.", "The remaining notes are on the crystal's structure and ground state.", "The crystal lies 53 meV per atom above another structure of this formula, one from the Materials Project in space group Pnma.", "The ground state's bands, in r²SCAN, touch or overlap only slightly, and that functional can close a real gap."]}, "run_times": {"this_property": ["r²SCAN single point with independent-particle optics (16 atoms, 160 k-points, 40-point k-mesh for the optics, 210 bands, k·p interpolation between the k-points): 4.4 min on 4 vCPUs (Intel Xeon)."]}}